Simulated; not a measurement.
{"formula": "CsAg2ReBr8", "space_group": "P-1", "property": "Bader charges", "method": {"name": "r²SCAN+rVV10, with Bader's analysis of the density", "program": "our DFT code", "known_error": "In our tests on over 100 crystals, our DFT code's and VASP's mean charges of an element differed by 0.01 e in the median, and by about 0.3 e at most, in perchlorates, where our DFT code's match a calculation with all the electrons."}, "notes": ["Sites are numbered by element in the order of the structure's list, and are given only where an element's atoms differ by 0.05 e or more.", "A Bader charge is not an oxidation state: in a salt it's usually smaller, and in an alloy it also counts how the atoms share the space.", "Our own script averages the atoms' charges, and gives any maximum of the density on a bond between two like atoms of a non-metal or metalloid to those atoms.", "Electrons between the atoms, as in an electride, count as an atom's unless the density has a maximum there.", "The values leave out spin–orbit coupling.", "The remaining notes are on the crystal's structure and ground state.", "Without a U, r²SCAN+rVV10 can turn an insulating oxide or halide with moments into a metal.", "The magnetic orders were compared without spin–orbit coupling, which is strong on Re, and can change which is lowest.", "r²SCAN+rVV10 can give a metal moments that are too large, or that the real one lacks, and can choose the wrong order."], "caution": "The crystal's structure or ground state is in some doubt; see the notes after the results.", "structure": {"cell": {"a": 6.774, "b": 6.704, "c": 8.189, "alpha": 78.69, "beta": 85.37, "gamma": 88.44}, "sites": [["Cs", "1a", 0, 0, 0], ["Ag", "2i", 0.4763, 0.5055, 0.767], ["Re", "1g", 0, 0.5, 0.5], ["Br", "2i", 0.0252, 0.551, 0.7919], ["Br", "2i", 0.1877, 0.8198, 0.3966], ["Br", "2i", 0.3196, 0.2961, 0.5223], ["Br", "2i", 0.4885, 0.2217, 0.0404]], "relaxed_in": "r²SCAN+rVV10", "starting_structure": "a calculated one from the Alexandria database"}, "values": {"mean_charges_e": {"Cs": 0.86, "Ag": 0.57, "Re": 1.49, "Br": -0.44}, "charges_of_unlike_sites_e": {"Br1": -0.48, "Br2": -0.45, "Br3": -0.4, "Br4": -0.41}, "mean_basin_volumes_Å3": {"Cs": 37.2, "Ag": 20.8, "Re": 14.7, "Br": 33.5}}, "ground_state": {"method": "r²SCAN+rVV10", "program": "our DFT code", "energy_above_hull_meV_per_atom": 52, "magnetic_order": "ferromagnetic", "kind_of_order_is_decided_in_this_method": false}, "notes_on_the_results": {"notes": ["The remaining notes are on the crystal's structure and ground state.", "The crystal's relaxation moved far from the starting structure.", "The magnetic order is undecided, since the lowest states are too close to rank with confidence.", "The ground state's Fermi level lies about 0.3 eV below a gap of about 0.9 eV, with 1 hole between them for every 12 atoms."]}, "run_times": {"this_property": ["Our DFT code, r²SCAN+rVV10 single point with Bader charges (12 atoms, 240 k-points, spin-polarised): 2.2 min on 16 vCPUs (Intel Xeon)."]}}